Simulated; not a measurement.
{"formula": "TiNiSn", "space_group": "F-43m", "property": "the elastic constants, and the bulk, shear and Young's moduli", "method": {"name": "small strains, starting from the crystal as relaxed in OFR2", "program": "VASP 6.6.1", "run_in": "OFR2", "as_run": ["VASP strained the relaxed crystal, in OFR2."], "in_general": "The cell is strained slightly along each independent direction, its atoms are relaxed, and the elastic constants are read from the stresses, in the ground state's own method and magnetic order. The moduli are Hill's means for a dense polycrystal at 0 K. They say how a perfect crystal gives at first, and nothing of when it yields or breaks. Our DFT code, VASP or ABINIT gives the forces and stresses, and our own scripts fit the constants to them. Outside our DFT code they also relax the atoms, and they correct VASP's stress for its cutoff."}, "notes": ["VASP strained the relaxed crystal, in OFR2."], "values": {"bulk_modulus_in_GPa": 142, "shear_modulus_in_GPa": 76, "Young's_modulus_in_GPa": 193}, "structure": {"cell": {"a": 5.88}, "sites": [["Ti", "4a", 0, 0, 0], ["Ni", "4c", 0.25, 0.25, 0.25], ["Sn", "4b", 0.5, 0.5, 0.5]], "relaxed_in": "OFR2", "starting_structure": "a calculated one from the Materials Project"}, "notes_on_the_results": {"notes": ["Elastic constants in GPa (atoms relaxed under strains of about 1%): C₁₁ = 250, C₁₂ = 88.5, C₄₄ = 72.7.", "A polycrystal, by Hill's mean: bulk modulus 142 GPa, shear modulus 75.8 GPa, Young's modulus 193 GPa, Poisson's ratio 0.27."]}, "run_times": {"this_calculation": ["The learned potential PET-OMat, finite-difference Hessian to precondition DFT's relaxation, 2 runs (3 atoms): 7 s each on 4 vCPUs (Intel Xeon).", "VASP, OFR2 relaxation in a fixed cell for the elastic constants, 2 runs (3 atoms, 1,024 k-points): 2.5 min (2 steps) and 3.1 min (3 steps) on 16 vCPUs.", "Together these used 90 vCPU-minutes."]}}